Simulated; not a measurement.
{"material": "amorphous Ti₀.₇Ta₀.₃O₁.₅₆N₀.₃₉ on 4H-SiC", "family": "amorphous insulators on GaN and silicon carbide", "design": {"channel": "4H-SiC", "host": "Ti", "guest": "Ta", "share": 0.3, "nitrogen": 0.2}, "what": "one cell of amorphous Ti₀.₇Ta₀.₃O₁.₅₆N₀.₃₉", "formula": "Ta11Ti26N15O57", "method": "Quenched from the melt with the learned potential PET-MAD, which also gave the vibrations, and relaxed with its cell in r²SCAN (our DFT code). The gap with vibrations is from one snapshot, so its difference from the gap at rest is noisy. A gap is at Γ. It passes over one filled level for every 20 anions, and up to as many empty ones that are spread over fewer than ten atoms. Our DFT code is version 0.2.0, and VASP is version 6.6.1, in our patched build r10. PET-MAD gives forces in two ways, as the gradient of its energy and by a quicker direct prediction, which needn't agree with it. This cell was quenched with the gradient, and the glasses in the method's own check against measurements with the direct forces. The optical permittivity is from r²SCAN in VASP.", "check_against_measurements": {"summary": "Barriers for holes were compared with 18 photoemission values from three groups, mostly of simple oxides on GaN. A change of insulator within one group's values was 0.63 eV off, against 1.03 eV for predicting no change, but among the metal oxides alone it was hardly better than predicting no change. Barriers for electrons failed the same check (1.6 eV off, no better than no change), and oxynitrides, the interface's own dipole and the other properties are unchecked.", "properties": {"barrier for holes": {"bar": "missed, with an error in a change of 0.63 eV, where 0.5 was allowed and predicting no change gives 1.03", "least_change_taken_as_resolved": "0.65 eV"}}, "failed": {"barrier for electrons": "an error in a change of 1.63 eV, against a bar of 0.50 and 1.60 for predicting no change"}}, "known_limit": "Against 12 measured cases on GaN and SiC, ten of this method's conduction edges were within about 0.8 eV, as often high as low. MgO's was about 3 eV too low, and that of an oxide of Al and Ti 1.5 eV too high. So a change in the barrier for electrons between insulators was no better than predicting none.", "caveats": ["By our own rule, a cell is partly crystallised if its cations' strongest Bragg peak is over half a perfect crystal's. Glassy ones have 0.15 to 0.4 of it, and some lie between.", "The hybrid's gaps of these glasses can miss those of real films by about 2 eV either way. Silica's is 9.9 eV against a measured 8.9 (Afanas'ev and Stesmans, 2000), and MgO's barriers on GaN are 2.3 eV for holes and 0.1 for electrons, against a measured 1.2 and 2.8 (Supardan and colleagues, 2019)."], "quench_ps": 14.7, "partly_crystallised": false, "density_g_cm3": 4.975, "optical_permittivity_zz": 5.496, "gap_ev": {"r2scan": 2.515, "hse06": 3.462, "dielectric_dependent_pbe0": 3.652, "dielectric_dependent_pbe0_with_vibrations": 3.565}, "cations": {"Ta": {"anions_around": 6.182, "median_bond_angstrom": 2.021}, "Ti": {"anions_around": 5.269, "median_bond_angstrom": 1.941}}, "largest_force_left_ev_angstrom": 0.03, "structure_from_learned_potential": {"lattice_angstrom": [[11.348, 0.0, 0.0], [0.0, 11.348, 0.0], [0.0, 0.0, 11.348]], "sites_fractional": [["Ta", 0.086, 0.6199, 0.5987], ["O", 0.6091, 0.3449, 0.8182], ["Ti", 0.2549, 0.1797, 0.2561], ["O", 0.3638, 0.3768, 0.4243], ["O", 0.9596, 0.4479, 0.2586], ["O", 0.2824, 0.8684, 0.4247], ["O", 0.0199, 0.6996, 0.4504], ["O", 0.3936, 0.506, 0.1341], ["O", 0.012, 0.2632, 0.5162], ["Ta", 0.8494, 0.7385, 0.2864], ["O", 0.251, 0.3168, 0.1556], ["O", 0.7881, 0.624, 0.1543], ["O", 0.365, 0.1309, 0.3885], ["O", 0.4199, 0.125, 0.7489], ["Ta", 0.1423, 0.3791, 0.4669], ["Ti", 0.29, 0.9052, 0.59], ["O", 0.5388, 0.9724, 0.0877], ["O", 0.8944, 0.854, 0.6079], ["Ti", 0.4284, 0.9005, 0.9769], ["Ti", 0.799, 0.7261, 0.6836], ["O", 0.7857, 0.3649, 0.1145], ["O", 0.9169, 0.1127, 0.9868], ["O", 0.9798, 0.7368, 0.1863], ["O", 0.1154, 0.8681, 0.0316], ["O", 0.3179, 0.922, 0.1412], ["O", 0.7634, 0.7068, 0.844], ["O", 0.3584, 0.6394, 0.3806], ["Ti", 0.1007, 0.4036, 0.185], ["O", 0.0164, 0.6613, 0.9558], ["Ti", 0.6732, 0.8518, 0.8658], ["O", 0.1542, 0.1383, 0.9561], ["O", 0.8273, 0.5042, 0.9187], ["N", 0.6773, 0.1126, 0.7216], ["O", 0.2118, 0.7269, 0.2168], ["Ti", 0.9697, 0.5532, 0.8519], ["Ti", 0.7309, 0.6249, 0.9978], ["Ti", 0.2714, 0.5722, 0.239], ["O", 0.4505, 0.3045, 0.9709], ["O", 0.7199, 0.3672, 0.5938], ["O", 0.2311, 0.5059, 0.558], ["O", 0.7974, 0.6081, 0.374], ["Ti", 0.4159, 0.3357, 0.1193], ["O", 0.9251, 0.0749, 0.6566], ["Ti", 0.7254, 0.3624, 0.95], ["O", 0.1568, 0.0723, 0.1969], ["N", 0.1792, 0.4811, 0.3267], ["N", 0.8443, 0.2785, 0.8695], ["O", 0.2869, 0.2996, 0.8175], ["N", 0.955, 0.6313, 0.7022], ["Ti", 0.0947, 0.7137, 0.0853], ["Ta", 0.4001, 0.5356, 0.5041], ["N", 0.6846, 0.8704, 0.6938], ["Ti", 0.5829, 0.838, 0.1685], ["Ti", 0.7664, 0.0079, 0.3204], ["Ta", 0.0145, 0.259, 0.9153], ["N", 0.7295, 0.8501, 0.247], ["O", 0.416, 0.626, 0.6393], ["Ti", 0.8648, 0.2079, 0.1132], ["Ti", 0.5025, 0.0516, 0.4154], ["O", 0.7363, 0.011, 0.481], ["Ti", 0.3889, 0.2611, 0.53], ["N", 0.4114, 0.5417, 0.8699], ["O", 0.1897, 0.6247, 0.7467], ["Ti", 0.5346, 0.0102, 0.7088], ["Ti", 0.5676, 0.1467, 0.1496], ["N", 0.6078, 0.7543, 0.0099], ["N", 0.6926, 0.1825, 0.0238], ["N", 0.4582, 0.3622, 0.645], ["Ti", 0.7698, 0.1208, 0.8949], ["Ta", 0.435, 0.384, 0.8207], ["O", 0.0943, 0.196, 0.7624], ["O", 0.0899, 0.0124, 0.4867], ["Ta", 0.0157, 0.8619, 0.4984], ["O", 0.3694, 0.7473, 0.941], ["O", 0.3402, 0.827, 0.7129], ["O", 0.2267, 0.251, 0.5672], ["Ti", 0.7136, 0.4939, 0.4867], ["Ta", 0.3473, 0.8222, 0.2762], ["O", 0.5609, 0.5183, 0.462], ["Ta", 0.0666, 0.1389, 0.6019], ["Ti", 0.1922, 0.0011, 0.0572], ["Ti", 0.617, 0.2732, 0.6588], ["O", 0.3987, 0.1609, 0.1555], ["O", 0.8594, 0.115, 0.2437], ["N", 0.6135, 0.5176, 0.0067], ["O", 0.1438, 0.7989, 0.5961], ["Ta", 0.2598, 0.135, 0.8126], ["O", 0.1518, 0.5419, 0.1101], ["N", 0.0096, 0.2962, 0.0817], ["Ti", 0.3346, 0.6714, 0.7777], ["N", 0.5226, 0.9333, 0.8512], ["N", 0.6201, 0.0864, 0.2931], ["O", 0.0509, 0.4157, 0.8622], ["O", 0.7796, 0.9554, 0.9081], ["Ta", 0.4772, 0.6217, 0.0245], ["O", 0.2164, 0.0373, 0.6738], ["O", 0.021, 0.4809, 0.5251], ["O", 0.5555, 0.3065, 0.1875], ["O", 0.5402, 0.1804, 0.5277], ["Ti", 0.808, 0.4699, 0.2412], ["O", 0.3134, 0.0073, 0.9264], ["O", 0.7314, 0.6219, 0.5965], ["Ti", 0.7779, 0.9975, 0.6343], ["O", 0.142, 0.2631, 0.3354], ["O", 0.4523, 0.9669, 0.5621], ["O", 0.9141, 0.8849, 0.3628], ["O", 0.7418, 0.394, 0.3608], ["O", 0.4913, 0.9037, 0.3224], ["N", 0.4575, 0.7246, 0.1773]]}, "structure_after_r2scan": {"lattice_angstrom": [[11.623, 0.176, -0.21], [0.176, 11.217, 0.107], [-0.21, 0.107, 11.163]], "sites_fractional": [["Ta", 0.0846, 0.6171, 0.6003], ["O", 0.6103, 0.3589, 0.8121], ["Ti", 0.2648, 0.1928, 0.2559], ["O", 0.3414, 0.3659, 0.4352], ["O", 0.9423, 0.441, 0.2615], ["O", 0.2941, 0.8392, 0.4232], ["O", 0.9803, 0.7102, 0.4672], ["O", 0.405, 0.5124, 0.1235], ["O", 0.0143, 0.2578, 0.5079], ["Ta", 0.8669, 0.7369, 0.3093], ["O", 0.2666, 0.3517, 0.176], ["O", 0.8036, 0.6388, 0.1542], ["O", 0.3582, 0.1313, 0.3895], ["O", 0.4078, 0.1489, 0.7291], ["Ta", 0.1399, 0.3794, 0.467], ["Ti", 0.2805, 0.9038, 0.5772], ["O", 0.5356, 0.9803, 0.0947], ["O", 0.8693, 0.8386, 0.6234], ["Ti", 0.4469, 0.9078, 0.9721], ["Ti", 0.8174, 0.6951, 0.6854], ["O", 0.7807, 0.3628, 0.1055], ["O", 0.9137, 0.1044, 0.9841], ["O", 0.9947, 0.738, 0.2107], ["O", 0.1179, 0.8731, 0.0421], ["O", 0.3278, 0.9033, 0.1421], ["O", 0.7518, 0.7141, 0.8337], ["O", 0.354, 0.6138, 0.3603], ["Ti", 0.0773, 0.3955, 0.197], ["O", 0.0091, 0.6771, 0.9587], ["Ti", 0.6687, 0.8651, 0.8432], ["O", 0.157, 0.1397, 0.9602], ["O", 0.8341, 0.516, 0.9204], ["N", 0.6802, 0.1296, 0.72], ["O", 0.2383, 0.7039, 0.1812], ["Ti", 0.9809, 0.5473, 0.8712], ["Ti", 0.7333, 0.6504, 0.9993], ["Ti", 0.26, 0.535, 0.2246], ["O", 0.4648, 0.2958, 0.9679], ["O", 0.7237, 0.363, 0.5824], ["O", 0.224, 0.511, 0.5582], ["O", 0.7909, 0.6029, 0.3716], ["Ti", 0.4228, 0.3414, 0.1149], ["O", 0.9525, 0.0301, 0.6255], ["Ti", 0.7333, 0.3857, 0.9383], ["O", 0.1781, 0.0787, 0.197], ["N", 0.1571, 0.4898, 0.3309], ["N", 0.8403, 0.282, 0.8714], ["O", 0.2821, 0.309, 0.8214], ["N", 0.9605, 0.6112, 0.7135], ["Ti", 0.0916, 0.7168, 0.0925], ["Ta", 0.3973, 0.5185, 0.5065], ["N", 0.6488, 0.8964, 0.6754], ["Ti", 0.5926, 0.8472, 0.1871], ["Ti", 0.7672, 0.0132, 0.3328], ["Ta", 0.0117, 0.2456, 0.924], ["N", 0.739, 0.8509, 0.2668], ["O", 0.4066, 0.6222, 0.6343], ["Ti", 0.8558, 0.2033, 0.1139], ["Ti", 0.4911, 0.0426, 0.4107], ["O", 0.7519, 0.0272, 0.4925], ["Ti", 0.3854, 0.2465, 0.5536], ["N", 0.4138, 0.5381, 0.8728], ["O", 0.1898, 0.6243, 0.7499], ["Ti", 0.534, 0.0299, 0.6933], ["Ti", 0.5696, 0.1452, 0.1504], ["N", 0.6142, 0.777, 0.0078], ["N", 0.6956, 0.1598, 0.0325], ["N", 0.4537, 0.372, 0.6378], ["Ti", 0.7676, 0.1245, 0.8942], ["Ta", 0.4325, 0.3814, 0.8207], ["O", 0.0862, 0.1889, 0.7605], ["O", 0.1178, 0.0006, 0.4875], ["Ta", 0.9989, 0.884, 0.5227], ["O", 0.3906, 0.7531, 0.9313], ["O", 0.3313, 0.8245, 0.7052], ["O", 0.2217, 0.2431, 0.5733], ["Ti", 0.7039, 0.4935, 0.4754], ["Ta", 0.3585, 0.7874, 0.2766], ["O", 0.5514, 0.5181, 0.4576], ["Ta", 0.0798, 0.1335, 0.5952], ["Ti", 0.21, 0.9951, 0.0633], ["Ti", 0.6215, 0.2824, 0.6568], ["O", 0.3962, 0.1702, 0.1536], ["O", 0.8541, 0.121, 0.2517], ["N", 0.6271, 0.5344, 0.0062], ["O", 0.1312, 0.7931, 0.5901], ["Ta", 0.2559, 0.1417, 0.8135], ["O", 0.1273, 0.5312, 0.1084], ["N", 0.0048, 0.2835, 0.0896], ["Ti", 0.3348, 0.6688, 0.7746], ["N", 0.5286, 0.9643, 0.8493], ["N", 0.6141, 0.0804, 0.3], ["O", 0.0542, 0.4027, 0.8754], ["O", 0.7928, 0.9605, 0.8448], ["Ta", 0.4872, 0.63, 0.0273], ["O", 0.2204, 0.0348, 0.6821], ["O", 0.0198, 0.4804, 0.5255], ["O", 0.5562, 0.3075, 0.1905], ["O", 0.5344, 0.1709, 0.5382], ["Ti", 0.7951, 0.4766, 0.2312], ["O", 0.3211, 0.015, 0.9273], ["O", 0.7303, 0.6105, 0.5944], ["Ti", 0.7747, 0.9948, 0.6526], ["O", 0.1361, 0.2696, 0.3256], ["O", 0.4349, 0.9724, 0.5581], ["O", 0.9188, 0.9022, 0.3733], ["O", 0.7228, 0.3979, 0.3432], ["O", 0.4868, 0.8959, 0.3257], ["N", 0.4912, 0.7163, 0.1885]]}, "run_times": ["r²SCAN and HSE06 on the channel's crystal in our DFT code (8 atoms): 8 s on 16 vCPUs (Intel Xeon).", "melt and quench of the insulator on the channel with PET-MAD, 10 runs (277 atoms): 812 to 1,460 s each on 16 vCPUs (AMD EPYC, Intel Xeon).", "r²SCAN relaxation of the stack in our DFT code, 10 runs (373 atoms): 227 to 1,441 s each on 16 vCPUs (AMD EPYC, Intel Xeon).", "melt, quench and vibrations of the glass with PET-MAD, on its energy's gradient, 6 runs (109 atoms): 3,675 to 4,419 s each on 4 vCPUs (AMD EPYC).", "r²SCAN relaxation of the glass in our DFT code, 6 runs (109 atoms): 153 to 516 s each on 16 vCPUs (AMD EPYC, Intel Xeon).", "levels of the glass in our DFT code, once with HSE06 and twice with dielectric-dependent PBE0, 6 runs (109 atoms): 297 to 868 s each on 16 vCPUs (AMD EPYC, Intel Xeon)."]}